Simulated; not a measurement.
{"property": "XPS core-level shifts at a defect", "host": "hafnon, HfSiO₄", "formula": "HfSiO4", "space_group": "I4_1/amd", "defect": "F on a site of O next to La on a site of Hf", "symbol": "F_O–La_Hf(0)", "charge": 0, "series": ["Core-level shifts of F in hafnon, HfSiO₄", "Core-level shifts of the host's atoms around a guest on a site of O next to La on a site of Hf in hafnon, HfSiO₄"], "method": "Every value is calculated by DFT, and not measured, in the plane-wave PAW program VASP 6.6.1. The cell has 180 sites, on a lattice from r²SCAN in our DFT code, with one mean-value k-point, a cutoff of 410 eV and the PAW files F, Hf_sv_GW, La, O and Si_GW. The start is the lowest state of this charge in an earlier search of many sites, shapes and spins, in r²SCAN and HSE06. Its relaxation is in the meta-GGA r²SCAN, as a closed shell. That state's bonds, charges and core levels are used to choose at most three atoms, within 5.5 Å of the defect. On that structure, r²SCAN, the screened hybrid HSE06 and the GGA PBEsol give each one's binding energy as the difference of two total energies (ΔSCF), without and with a whole core hole. Its electron leaves the cell, the valence electrons relax, and the atoms and the other core electrons are held. The hole has no spin, and there is no spin–orbit coupling. Such an energy holds a constant of the PAW file, so only its shift is given, from a reference in the same supercell. Our own code aligns each cell with the perfect one by its far atoms' core levels, and takes out the potential of a charged defect's images, as Kumagai and Oba's point charges (Phys. Rev. B 89, 195205) in the crystal's calculated static permittivity. Bader charges are from critic2, with the smooth valence density summed in the whole density's basins, so they can differ from all-electron ones. The warm-ups start from neutral atoms' density, which in a charged cell draws a harmless warning from VASP's mixer (BRMIX).", "definitions": "A positive shift is to a higher binding energy. It's that between two peaks of one sample, with one Fermi level, in the limit of few defects. A defect that moves the Fermi level also moves all the peaks together, which isn't counted. A charged defect's own potential is counted, with no screening by free carriers or by a nearby defect of the other sign. The initial-state part is from the Kohn–Sham core level in the ground state, and the screening part is the rest, which is negative where the electrons screen the hole better than at the reference. The final state is the one that an SCF with a closed shell reached, and there are no satellites, widths or intensities. Few atoms lie beside a dilute defect, so a shift doesn't show that its peak could be seen. A small v is a vacancy.", "lab_check": "This method missed its lab check, whose mark was a mean miss of 25%. On 36 shifts of a host's atom with one or two known bonds changed, r²SCAN's mean miss was 0.63 eV, or 56% of the measured shifts' mean size (59% in HSE06 and 52% in PBEsol). Of the 34 that were measured at 0.3 eV or more, it gave 33 the right sign and 1 almost no shift, but it gave the smaller shift of Si–H in silicon the wrong sign. All are lines of O, C, Si, Ge or As, so no metal's line was checked, and none was measured at a lone defect in a bulk crystal. They are of the same bond at a surface, at an interface or in a film, where its strain, screening and charge differ. Our shift was too large in 13 of the 14 where our defect was charged (mostly O–H), and too small in 15 of the 22 where it was neutral. On 6 shifts between two forms of a guest, mostly in heavily doped or implanted samples, r²SCAN's mean miss was 2.55 eV (89%), with every sign right. Most of that miss is from two shifts in SiO₂ between forms of opposite charge, which it made about 2.5 times too large.", "known_error": "In our tests in r²SCAN, a cell about twice as large moved 35 shifts at 16 charged defects by a mean 0.02 eV (1.5% of their mean size) and at most 0.08, and 12 shifts at 6 neutral ones by a mean 0.04 eV (6%) and at most 0.15, at a deep defect in silicon. A cutoff of 600 eV with harder PAW files for the light elements moved 20 shifts by a mean 0.01 eV (0.7%). Like atoms' core levels in the perfect cells differ by up to 0.04 eV, and mostly by under 0.01, so a shift of under 0.1 eV means little. Searching 61 defects again, with three times the random moves, found a lower state at 7 of their 183 stable charges (4%).", "notes": ["La's own line isn't given, as charge that falls into its 4f shell splits that line.", "In our tests on a few gas molecules, this PAW file for Hf, with its frozen core, made Hf 4f shifts from the HfO₂ molecule's line about 0.3 eV (19%) larger than all-electron ΔSCF's in PySCF."], "lines": [{"line": "F 1s", "atom": "F2", "which": "the defect's own F", "neighbours_in_r²SCAN": "1 Si at 1.65 Å, 1 La at 2.40 Å and 1 Hf at 2.43 Å", "Bader_charge_in_r²SCAN_e": -0.86, "against": "the line of F_O(+1) in the same crystal", "shift_eV": {"r²SCAN": -0.38, "HSE06": -0.36, "PBEsol": -0.35}, "agreement_between_methods": "The three methods agree on the sign. They span 0.03 eV, or 8% of their mean size.", "parts_in_r²SCAN_eV": {"initial_state": -0.46, "screening": 0.08}, "alignment_and_images_included_in_r²SCAN_eV": -0.21, "reference_sites_in_r²SCAN": [{"neighbours": "1 Si at 1.68 Å and 2 Hf at 2.28 to 2.52 Å", "Bader_charge_e": -0.86}]}, {"line": "O 1s", "atom": "O6", "which": "the O whose bonds the defect changes most, or one of several such, which is on or near a site of its own, 2.3 Å from the nearest part of the defect", "neighbours_in_r²SCAN": "1 Si at 1.60 Å, 1 Hf at 2.15 Å and 1 La at 2.30 Å", "Bader_charge_in_r²SCAN_e": -1.49, "against": "the line of O in the perfect crystal", "shift_eV": {"r²SCAN": -0.43, "HSE06": -0.43, "PBEsol": -0.41}, "agreement_between_methods": "The three methods agree on the sign. They span 0.02 eV, or 5% of their mean size.", "parts_in_r²SCAN_eV": {"initial_state": -0.49, "screening": 0.06}, "alignment_and_images_included_in_r²SCAN_eV": 0.07, "reference_sites_in_r²SCAN": [{"neighbours": "1 Si at 1.62 Å and 2 Hf at 2.12 to 2.26 Å", "Bader_charge_e": -1.48}]}, {"line": "Hf 4f", "atom": "Hf9", "which": "the Hf whose bonds the defect changes most, or one of several such, which is on or near a site of its own, 2.4 Å from the nearest part of the defect", "neighbours_in_r²SCAN": "7 O at 2.06 to 2.34 Å and 1 F at 2.43 Å", "Bader_charge_in_r²SCAN_e": 2.73, "against": "the line of Hf in the perfect crystal", "shift_eV": {"r²SCAN": 0.32, "HSE06": 0.34, "PBEsol": 0.31}, "agreement_between_methods": "The three methods agree on the sign. They span 0.03 eV, or 9% of their mean size.", "parts_in_r²SCAN_eV": {"initial_state": 0.29, "screening": 0.03}, "alignment_and_images_included_in_r²SCAN_eV": 0.07, "reference_sites_in_r²SCAN": [{"neighbours": "8 O at 2.12 to 2.26 Å", "Bader_charge_e": 2.74}]}], "structure_in_r²SCAN": {"shape": "One La lies on an 8-fold site of Hf, with 7 O at 2.25 to 2.47 Å and 1 F at 2.40 Å. One F lies on a 3-fold site of O, with 1 Si at 1.65 Å, 1 La at 2.40 Å and 1 Hf at 2.43 Å. Those two atoms are 2.40 Å apart.", "largest_force_eV_per_Å": 0.04, "triplet_above_the_closed_shell_at_this_structure_and_k_point_eV": 6.05, "nearest_and_most_shifted_atoms": {"columns": "atom, x, y and z (Å from the defect's middle), Bader charge (e), and initial-state shift (eV; F 1s, Hf 4f, O 1s and Si 2p) from its own site in the perfect crystal, or for one of the defect's own atoms from its reference", "rows": ["La1 -0.008 1.170 0.270 +2.23 –", "F2 0.008 -1.170 -0.270 -0.86 -0.46", "Si3 -0.001 -2.451 -1.312 +3.19 +0.84", "O4 -0.009 3.391 -0.087 -1.49 -0.40", "O5 -2.276 1.039 0.645 -1.49 -0.49", "O6 2.263 1.058 0.642 -1.49 -0.49", "O7 -0.007 -3.494 -0.111 -1.49 +0.39", "O8 -0.007 2.376 2.372 -1.50 -0.31", "Hf9 -0.003 -2.285 1.889 +2.73 +0.29", "O10 -1.295 1.061 -1.811 -1.50 -0.32", "O11 1.285 1.061 -1.811 -1.50 -0.32", "O12 -0.007 -0.224 2.315 -1.50 -0.16", "O13 1.225 -2.281 -2.314 -1.49 +0.36", "O14 -1.229 -2.270 -2.309 -1.49 +0.33", "O15 2.026 -2.174 1.335 -1.49 +0.20", "O16 -2.034 -2.176 1.334 -1.49 +0.21"]}, "references": {"F_O(+1)": "One F lies on a 3-fold site of O, with 1 Si at 1.68 Å and 2 Hf at 2.28 to 2.52 Å."}, "primitive_cell_Å": ["3.2906 3.2906 2.9854", "-3.2906 -3.2906 2.9854", "3.2906 -3.2906 -2.9854"], "supercell_matrix": [[3, 1, 1], [-1, 0, 2], [-2, -3, -2]], "nearest_image_Å": 13.7}, "run_times": ["r²SCAN relaxation in VASP, with core levels and a triplet's single point, 2 runs (180 atoms): 1,558 to 2,757 s each on 16 vCPUs (AMD EPYC).", "r²SCAN relaxation of the perfect cell in VASP, with core levels (180 atoms): 632 s on 16 vCPUs (AMD EPYC).", "r²SCAN single point in VASP, and its Bader charges in critic2, 3 runs (180 atoms): 324 to 399 s each on 16 vCPUs (AMD EPYC, Intel Xeon).", "r²SCAN single points without a core hole and with each, in VASP, from a semilocal warm-up, 4 runs (180 atoms): 662 to 1,505 s each on 16 vCPUs (AMD EPYC).", "HSE06 single point without a core hole, in VASP, from a semilocal warm-up, 3 runs (180 atoms): 2,111 to 2,858 s each on 16 vCPUs (AMD EPYC).", "HSE06 single point with a core hole, in VASP, from a semilocal warm-up, 6 runs (180 atoms): 1,976 to 3,830 s each on 16 vCPUs (AMD EPYC).", "PBEsol single points without a core hole and with each, in VASP, from a semilocal warm-up, 4 runs (180 atoms): 298 to 1,051 s each on 16 vCPUs (AMD EPYC, Intel Xeon).", "PBEsol single point without a core hole, in VASP, from a semilocal warm-up (180 atoms): 259 s on 16 vCPUs (AMD EPYC)."]}